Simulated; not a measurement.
{"formula": "Pd8AgZn2", "space_group": "C2/m", "property": "relaxed structure and formation energy", "method": {"name": "r²SCAN", "program": "dft", "known_error": "On alloys and other crystals with few anions or none in our tests, it missed measured formation enthalpies by 0.05 eV per atom and volumes by 1.5% on average. Its competing phases and elements may have used any of our builds. Put on one zero, their energies agreed within 0.13 meV per atom in nine of ten, but about one magnetic run in fifty ended in another state."}, "notes": ["A learned potential took the relaxation's first steps, and DFT finished it. No distortion of lower symmetry was looked for, except any that an order of spins or orbitals brings, so the crystal may be unstable against one.", "The hull is built from a list of measured and predicted phases of these elements, in the same method. Most of those were relaxed by a learned potential and then loosely by DFT, which in a few left the potential's cell as it was.", "In our tests the cohesive energies of 22 transition metals missed by 0.4 eV per atom on average, and a compound carries its elements' errors in proportion.", "The states at the Fermi level are averaged over about 0.1 eV.", "A label such as Pd1 counts that element's sites, in the structure's order.", "The formation energy is relative to fcc Pd (ferromagnetic in r²SCAN, unlike the real metal; the moments lower that metal by about 10 meV per Pd atom), fcc Ag and hcp Zn.", "Our list of phases has no other structure of this formula, so none was compared."], "structure": {"cell": {"a": 13.774, "b": 3.963, "c": 6.297, "beta": 108.49}, "sites": [["Pd", "4i", 0.0997, 0, 0.466], ["Pd", "4i", 0.1822, 0, 0.9182], ["Pd", "4i", 0.3538, 0, 0.7935], ["Pd", "4i", 0.4531, 0, 0.2734], ["Ag", "2a", 0, 0, 0], ["Zn", "4i", 0.2751, 0, 0.3524]], "relaxed_in": "r²SCAN", "before_relaxation": {"source": "a calculated one from the Alexandria database", "space_group": "C2/m", "cell": {"a": 13.966, "b": 3.996, "c": 6.336, "beta": 107.95}, "sites": [["Pd", "4i", 0.0991, 0, 0.4654], ["Pd", "4i", 0.182, 0, 0.917], ["Pd", "4i", 0.3546, 0, 0.7957], ["Pd", "4i", 0.4535, 0, 0.2738], ["Ag", "2a", 0, 0, 0], ["Zn", "4i", 0.2751, 0, 0.352]]}}, "values": {"formation_energy_eV_per_atom": -0.265, "energy_above_hull_meV_per_atom": 13, "cohesive_energy_eV_per_atom": 3.78, "band_gap_eV": 0.0, "states_at_fermi_level_per_eV_per_atom": 0.61, "unenhanced_sommerfeld_coefficient_mJ_per_K2_per_mol_of_atoms": 1.44, "density_g_per_cm3": 11.1, "volume_Å3_per_atom": 14.82, "magnetic_order": "none", "dimensions_of_bonding": 3, "is_polar": false, "nearest_neighbours_Å": {"Pd–Zn": 2.62, "Pd–Ag": 2.72}, "neighbours": {"Pd1": "3 Zn (2 at 2.64 and 1 at 2.73 Å), 8 Pd at 2.71 to 2.91 Å and 1 Ag at 2.82 Å [cuboctahedron]", "Pd2": "3 Zn (1 at 2.63 and 2 at 2.79 Å), 8 Pd at 2.69 to 2.83 Å and 1 Ag at 2.72 Å [cuboctahedron]", "Pd3": "3 Zn (2 at 2.62 and 1 at 2.64 Å), 7 Pd at 2.72 to 2.89 Å and 2 Ag at 2.83 Å [cuboctahedron]", "Pd4": "1 Zn at 2.65 Å, 9 Pd at 2.73 to 2.89 Å and 2 Ag at 2.83 Å [cuboctahedron]", "Ag": "12 Pd (2 at 2.72, 2 at 2.82 and 8 at 2.83 Å) [cuboctahedron]", "Zn": "10 Pd at 2.62 to 2.79 Å and 2 Zn at 2.95 Å [cuboctahedron]"}, "shortest_distances_of_other_pairs_Å": {"Ag–Zn": 3.73, "Ag–Ag": 3.96}, "lowest_mixture_of_other_formulas": [{"formula": "Pd2Zn", "space_group": "Pnma", "share_of_atoms": 0.409, "formation_energy_eV_per_atom": -0.48, "structure_is_from": "the Materials Project"}, {"formula": "Pd8Zn", "space_group": "I4/mmm", "share_of_atoms": 0.409, "formation_energy_eV_per_atom": -0.166, "structure_is_from": "OQMD"}, {"formula": "PdAg", "space_group": "R-3m", "share_of_atoms": 0.182, "formation_energy_eV_per_atom": -0.076, "structure_is_from": "the Materials Project"}], "energy_above_that_mixture_meV_per_atom": 13}, "notes_on_the_results": {"notes": ["No lower state came from starting with parallel or opposed spins."]}, "run_times": {"relaxation_and_ground_state": ["The learned potential PET-MAD, first guess at the structure, which DFT may not use (11 atoms): 19 s on 4 vCPUs (AMD EPYC).", "r²SCAN single point, 2 runs (11 atoms): 15 s (225 k-points, light settings) and 16 s (72 k-points, spin-polarised) on 4 vCPUs (AMD EPYC).", "r²SCAN single point, 11 runs (11 atoms): from 9 s to 17 s (both of those: 225 k-points, spin-polarised, light settings) on 16 vCPUs (AMD EPYC), summing to 2.2 min.", "r²SCAN relaxation (11 atoms, 240 k-points, 5 steps): 17 s on 16 vCPUs (AMD EPYC).", "r²SCAN single point with band energies (11 atoms, 300 k-points, bands at 348 k-points): 20 s on 16 vCPUs (AMD EPYC).", "Together these used 49 vCPU-minutes."]}}